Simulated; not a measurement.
{"formula": "Li4ICl3", "space_group": "Pmn2_1", "property": "band gap", "method": {"name": "HSE06, without phonons or spin–orbit coupling, but for the values that name the coupling", "program": "dft"}, "notes": ["The change that spin–orbit coupling makes to the gap is from HSE06 made self-consistent with it.", "Coordinates of k are in the reciprocal axes of the conventional cell."], "caution": "The crystal's structure or ground state is in some doubt; see the notes after the results.", "values": {"band_gap_eV": 6.1, "gap_type": "indirect", "valence_top_at": "zone-boundary point k = (0, 0.5, 0)", "conduction_bottom_at": "Γ", "least_direct_gap_eV": 6.15, "least_direct_gap_at": "Γ", "band_gap_with_spin_orbit_eV": 5.9, "gap_type_with_spin_orbit": "direct, or nearly so", "least_direct_gap_with_spin_orbit_eV": 5.9}, "structure": {"cell": {"a": 8.124, "b": 7.049, "c": 6.48}, "sites": [["Li", "2a", 0, 0.1546, 0], ["Li", "2a", 0, 0.788, 0.4286], ["Li", "4b", 0.2274, 0.6499, 0.9261], ["I", "2a", 0, 0.1585, 0.5633], ["Cl", "2a", 0, 0.8149, 0.063], ["Cl", "4b", 0.2483, 0.339, 0.0616]], "relaxed_in": "r²SCAN", "starting_structure": "a calculated one from the Alexandria database"}, "ground_state": {"method": "r²SCAN", "program": "dft", "energy_above_hull_meV_per_atom": 14, "band_gap_eV": 5.61, "band_gap_with_spin_orbit_eV": 5.44, "magnetic_order": "none"}, "notes_on_the_results": {"notes": ["The remaining notes are on the crystal's structure and ground state.", "The competing phase LiI in space group P6_3mc has its ions in tetrahedra, and isn't the usual form, which is rock salt."], "on_the_method": {"known_error": "In our tests on 19 halides to which it gave over 6 eV, HSE06 was 2 eV narrower than the measured gap on average."}}, "run_times": {"this_property": ["HSE06 single point with band energies (16 atoms, 3×3×3 k-mesh, bands at 7 k-points): 15 s on 16 vCPUs (Intel Xeon).", "HSE06 single point (16 atoms, 12 k-points): 12 s on 16 vCPUs (Intel Xeon).", "HSE06+SOC single point (16 atoms, 12 k-points): 19 s on 16 vCPUs (AMD EPYC).", "Together these used 12 vCPU-minutes."]}}